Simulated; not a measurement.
{"formula": "Ba2In2Se5", "space_group": "Pbca", "property": "relaxed structure and ground state", "method": {"name": "PBE+D3", "program": "dft", "in_general": "The crystal is relaxed with density functional theory in a plane-wave PAW code, using PBE+D3, with spin. That is PBE, a GGA functional, with the D3(BJ) correction for dispersion forces. DFT starts from a learned potential's guess (PET-MAD or PET-OMat) where that lies near the starting structure, and from the starting structure too where the guess goes far. A few collinear magnetic orders are tried wherever a moment survives, and the relaxation keeps the starting symmetry unless such an order lowers it. All this is at 0 K, for perfectly ordered crystals, without zero-point energy, spin–orbit coupling or a Hubbard U."}, "values": {"volume_Å3_per_atom": 30.4, "density_g_per_cm3": 5.46, "formation_energy_eV_per_atom": -1.283, "band_gap_eV": 1.42, "least_direct_gap_eV": 1.42, "magnetic_order": "none"}, "structure": {"cell": {"a": 12.236, "b": 13.621, "c": 13.133}, "sites": [["Ba", "8c", 0.0056, 0.1915, 0.0316], ["Ba", "8c", 0.2491, 0.6892, 0.7454], ["In", "8c", 0.0602, 0.5526, 0.1918], ["In", "8c", 0.2305, 0.028, 0.4656], ["Se", "8c", 0.0014, 0.73, 0.2154], ["Se", "8c", 0.0682, 0.5755, 0.8953], ["Se", "8c", 0.086, 0.0262, 0.8756], ["Se", "8c", 0.23, 0.0438, 0.1484], ["Se", "8c", 0.243, 0.2148, 0.4888]], "relaxed_in": "PBE+D3", "starting_structure": "a measured one from the Crystallography Open Database", "before_relaxation": {"space_group": "Pbca", "cell": {"a": 12.225, "b": 13.657, "c": 13.182}, "sites": [["Ba", "8c", 0.0049, 0.1926, 0.0299], ["Ba", "8c", 0.2496, 0.6904, 0.744], ["In", "8c", 0.0602, 0.5511, 0.1957], ["In", "8c", 0.2281, 0.0267, 0.4651], ["Se", "8c", 0.0022, 0.7264, 0.2174], ["Se", "8c", 0.0675, 0.5734, 0.8928], ["Se", "8c", 0.0906, 0.0261, 0.876], ["Se", "8c", 0.2334, 0.0431, 0.1449], ["Se", "8c", 0.2403, 0.2113, 0.4874]]}}, "measured": ["Measured at an unlisted temperature: a = 12.225 Å, b = 13.657 Å and c = 13.182 Å (Eisenmann and Hofmann, Zeitschrift für anorganische und allgemeine Chemie 580, 151, 1990; COD 1539701). The relaxed volume is 0.5% smaller. In the measured cell, the relaxed fractional coordinates put every atom within 0.07 Å of its measured place."], "notes_on_the_results": {"notes": ["Relaxed Ba₂In₂Se₅: space group Pbca, 72 atoms in the primitive cell, 30.40 Å³ per atom, 5.46 g/cm³", "Neighbours: Ba1 has 8 Se at 3.20 to 3.73 Å. Ba2 has 8 Se at 3.25 to 3.86 Å [1 more Se at 4.59 Å]. In1 and In2 have 4 Se at 2.54 to 2.66 Å [InSe₄, with angles of 94 to 129°]. Se1 and Se5 have 1 In at 2.54 to 2.57 Å and 4 Ba at 3.22 to 3.45 Å. Se2 has 2 In at 2.60 and 2.61 Å (105° apart) and 2 Ba at 3.34 and 3.44 Å. Se3 and Se4 have 2 In at 2.63 to 2.66 Å (92 to 113° apart) and 3 Ba at 3.20 to 3.86 Å. The shortest In–In distance is 3.79 Å.", "Formation energy: −1.283 eV per atom, from bcc Ba (space group Im-3m), fcc In (space group Fm-3m, not its usual form) and trigonal Se (space group P3_121).", "Magnetism: no moments survive from a start with parallel spins.", "Band gap (PBE+D3): 1.42 eV, direct, at Γ."]}, "run_times": {"this_calculation": ["The learned potential PET-MAD, first guess at the structure, which DFT may not use (72 atoms): 16 s on 4 vCPUs (Intel Xeon).", "PBE+D3 single point, 2 runs (72 atoms): 35 s (3×3×3 k-mesh) and 60 s (4 k-points, spin-polarised) on 16 vCPUs (AMD EPYC).", "PBE+D3 relaxation (72 atoms, 4 k-points, 6 steps): 88 s on 16 vCPUs (Intel Xeon).", "PBE+D3 single point with band energies, 2 runs (72 atoms, 4 k-points): 29 s (bands at 6 k-points) and 2.4 min (bands at 42 k-points) on 16 vCPUs (AMD EPYC).", "s-dftd3, D3 dispersion energies at several volumes (72 atoms): 1 s on 4 vCPUs (AMD EPYC).", "Together these used 96 vCPU-minutes."]}}